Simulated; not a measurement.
{"formula": "N3SO2F", "space_group": "Cc", "property": "spin–orbit splittings at the band edges", "method": {"name": "r²SCAN with spin–orbit coupling", "program": "dft", "known_error": "In our tests on 11 semiconductors with no atom heavier than tellurium, r²SCAN's split-off energies were typically 5% under the measured ones (in Carrier and Wei, arXiv:cond-mat/0403409), while its gaps are usually too narrow, and its spin splittings have had only one test against measurement (Sakano et al., arXiv:1205.3005)."}, "notes": ["The bands, and so the gap, were made self-consistent with spin–orbit coupling, with no atom moved.", "Coordinates of k are in the reciprocal axes of the conventional cell.", "The remaining notes are on the crystal's structure and ground state.", "In a crystal of molecules, the gap in r²SCAN+rVV10 was typically 35 to 45% narrower than by G₀W₀ in our tests."], "structure": {"cell": {"a": 6.868, "b": 13.221, "c": 4.907, "beta": 121.28}, "sites": [["N", "4a", 0, 0.0904, 0], ["N", "4a", 0.1607, 0.1296, 0.0546], ["N", "4a", 0.3321, 0.1823, 0.131], ["S", "4a", 0.4863, 0.145, 0.9789], ["O", "4a", 0.089, 0.2667, 0.4465], ["O", "4a", 0.3727, 0.0724, 0.7324], ["F", "4a", 0.1799, 0.4124, 0.7738]], "relaxed_in": "r²SCAN+rVV10", "starting_structure": "a measured one from the Crystallography Open Database"}, "values": {"r²SCAN_gap_without_the_coupling_eV": 4.9, "r²SCAN_gap_with_the_coupling_eV": 4.9, "valence_top_at": "Γ", "conduction_bottom_at": "near k = (0.32, 1, −0.1)", "valence_spin_splitting_meV": 0, "valence_spin_splitting_coefficient_α_eV_Å": "under 0.05", "conduction_spin_splitting_meV": 0}, "ground_state": {"method": "r²SCAN+rVV10", "program": "dft", "energy_above_hull_meV_per_atom": 343, "magnetic_order": "none"}, "notes_on_the_results": {"notes": ["Without the coupling, neither edge is a threefold level that lies clear of the other bands, so no split-off energy is given.", "Spins at the valence edge: the band's two branches lie within 1 meV of each other. Near Γ they have no splitting that is linear in k, or one with a coefficient under 0.05 eV Å.", "Spins at the conduction edge: the band's two branches lie within 1 meV of each other. The edge is a valley away from the k-points at which time reversal makes them meet, so it has no linear coefficient.", "The remaining notes are on the crystal's structure and ground state.", "Its volume ends 6% smaller than in the measured structure from which it began. The calculation leaves out thermal and zero-point expansion."]}, "run_times": {"this_property": ["r²SCAN single point, 2 runs (14 atoms): 8 s (48 k-points) and 14 s (216 k-points) on 4 vCPUs (AMD EPYC).", "r²SCAN single point with band energies, 3 runs (14 atoms, 48 k-points): from 9 s (bands at 30 k-points) to 18 s (bands at 112 k-points) on 4 vCPUs, summing to 38 s.", "r²SCAN+SOC single point with band energies (14 atoms, 48 k-points, with a search for the band edges over many further k-points): 30 s on 16 vCPUs (Intel Xeon).", "Together these used 12 vCPU-minutes."]}}